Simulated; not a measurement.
{"material": "amorphous SiO₂/largely crystalline HfO₂ with an oxide layer of 75% Th and 25% Sr", "family": "dipole layers between amorphous silica and largely crystalline hafnia", "design": {"dopant": "Sr", "codopant": "Th", "share": 75}, "added_cations_1e14_per_cm2": {"Sr": 1.81, "Th": 5.44}, "method": "Learned potentials made this structure. NEP89 quenched the two films, and PET-MAD relaxed them, and then, with every mass set to 25 u, melted the middle of the stack at 5000 K, held it at 3200 K for 4.5 ps, cooled it to 1400 K in 9 ps and then to 100 K, and relaxed it. r²SCAN at 500 eV (PAW, Γ point, dipole correction) then relaxed it for up to 12 steps, towards 0.12 eV/Å. Atoms tagged 0 stayed where the potentials put them, and those tagged 2 moved as one body. The undoped stacks' and crystalline oxides' values were calculated beforehand in the DFT code, with the same PAW files. A threshold shift is the vacuum step of a blank, which is the same stack with a layer of HfO₂, less this stack's.", "check_against_measurements": "This method missed its check: for six elements, differences between mean shifts were 0.32 V off, where 0.25 was allowed and predicting no change gives 0.44. That supports a large change's direction, and not its size. The other quantities are unchecked. Measured with Sr alone, in other stacks: the most negative of five caps of unknown dose (Kirsch et al., Applied Physics Letters, 2008), whose shifts were 0.25 to 0.6 V in size (Sivasubramani et al., VLSI Symposium 2007). No measured shift was compared for Th.", "limits": "There is no silicon channel, gate metal or fixed charge, and the layer was put at the interface by hand. The potentials have no explicit long-range electrostatics. PET-MAD's energies favour large dipoles more than r²SCAN's do, so it probably exaggerates differences between layers. The slab's free faces can set its gap. The melt's height is fixed by an assumed volume for each oxide, which the added thickness mostly repeats.", "note": "This is one small glass. Its step scatters from glass to glass by 0.6 to 1.2 V, depending on the layer, so only the mean of many is a prediction. A state's shares are as the DFT code divides it among the atoms, and another division would give other shares.", "zero_of_the_shifts": "The blank only adds HfO₂ to HfO₂, which should shift nothing, yet its vacuum step lies 0.26 ± 0.05 V from that of the stack with no layer, for an unknown cause. So the zero of these shifts is unsure by about that much, and those from the blank were mostly more negative than the measured ones.", "threshold_shift_of_all_cells_V": {"mean": -0.555, "standard_error": 0.072, "cells": 128, "mean_from_the_stack_with_no_layer": -0.291}, "r2SCAN": {"vacuum_step_hafnia_less_silica_eV": -1.565, "slab_gap_eV": 4.17, "highest_filled_state_shares": {"Si": 0.04, "O": 0.94, "Hf": 0.0, "Sr": 0.01, "Th": 0.0}, "lowest_empty_state_shares": {"Si": 0.0, "O": 0.4, "Hf": 0.6, "Sr": 0.0, "Th": 0.0}, "threshold_shift_V": -0.04, "largest_force_left_eV_per_angstrom": 0.752, "dopants": {"Sr": {"effective_coordination_number": 4.87, "oxygen_bond_angstrom": 2.557, "share_of_its_oxygens_on_Si": 0.8, "share_of_its_oxygens_on_Hf": 0.2}, "Th": {"effective_coordination_number": 5.55, "oxygen_bond_angstrom": 2.333, "share_of_its_oxygens_on_Si": 0.52, "share_of_its_oxygens_on_Hf": 0.45}}, "Si_O_Si_bridges": 39, "oxygens_on_one_Si": 18, "O_O_bonds": 0}, "structure_from_the_learned_potentials": {"cell_angstrom": [10.5, 10.5, 30.0], "elements": "Si Si O O Si O O Si O Si Si Si O O O O Si Si O O O O Si O O O O O Si O Si O O O O O Si O Si O Si O O O O O O O O O Si O Si Si Si Si O Si O O O O O Si Si O O O O O O Si O Hf O Hf O O O O O O O O O Hf O Hf Hf O O O O O O Hf Hf O Hf Hf O O O O O O Hf Hf O Hf Hf Hf O O Hf O Hf O O Hf O Hf O O Hf Hf O Hf O O O O O O Hf O O O O Hf O Hf O O O O O Sr Th O O O Th Th O O O Sr O Th O Th Th O O O", "tags": "0110000100011010001011010101101001010110101110000001011100011110110101012221211111212112122112121111211222211121222122222222121122211122112211111111111111111111111111", "positions_angstrom": [[4.136, 7.156, 6.583], [6.384, 1.49, 11.786], [4.383, 4.445, 14.149], [8.192, 3.64, 8.901], [0.783, 10.255, 6.235], [3.46, 0.611, 9.267], [5.888, 6.121, 8.802], [2.748, 6.632, 11.025], [10.328, 5.417, 8.18], [1.398, 2.364, 6.728], [1.23, 7.497, 6.154], [3.274, 10.402, 13.809], [7.376, 0.31, 12.38], [1.045, 3.868, 6.304], [3.759, 2.713, 10.941], [9.166, 0.664, 9.1], [3.33, 0.616, 7.66], [4.938, 7.411, 9.198], [3.346, 5.141, 11.032], [4.761, 0.127, 7.12], [2.056, 9.286, 14.064], [0.271, 3.819, 16.37], [5.347, 4.935, 7.779], [4.66, 9.741, 14.245], [4.253, 4.158, 8.689], [6.759, 3.957, 17.711], [7.31, 9.97, 7.336], [1.402, 6.638, 10.119], [7.451, 5.987, 11.923], [4.71, 5.647, 6.464], [8.532, 3.489, 10.438], [0.608, 2.029, 8.109], [0.932, 1.259, 5.6], [1.577, 1.411, 10.687], [3.703, 7.352, 8.142], [1.803, 3.736, 9.498], [5.804, 9.42, 7.404], [2.934, 9.544, 17.33], [5.699, 3.968, 13.365], [8.168, 1.87, 6.954], [0.837, 2.421, 9.683], [9.794, 10.191, 6.831], [7.436, 2.48, 11.045], [6.048, 5.167, 12.259], [4.875, 8.311, 18.555], [0.265, 6.257, 5.711], [1.03, 7.616, 7.783], [5.348, 8.243, 6.336], [2.071, 10.156, 7.253], [5.714, 8.797, 8.908], [7.937, 3.423, 7.328], [10.057, 2.949, 10.588], [8.584, 0.428, 7.578], [3.558, 1.082, 10.814], [3.321, 3.927, 9.985], [10.384, 4.93, 15.224], [6.418, 3.913, 7.151], [10.377, 4.962, 6.618], [2.784, 7.264, 5.726], [4.114, 7.485, 10.605], [9.564, 9.23, 12.499], [8.424, 4.946, 11.15], [6.284, 6.248, 15.482], [0.256, 6.779, 8.948], [6.296, 9.088, 18.204], [7.267, 7.435, 11.244], [2.973, 2.084, 7.03], [9.595, 7.711, 9.594], [0.846, 8.879, 5.384], [8.154, 1.242, 16.458], [8.918, 4.305, 6.373], [7.514, 5.519, 14.779], [3.663, 0.415, 24.552], [10.283, 7.413, 23.089], [6.149, 2.163, 22.789], [9.197, 5.612, 20.428], [6.146, 5.662, 22.796], [4.654, 5.566, 18.736], [5.748, 0.005, 17.592], [7.875, 3.937, 20.514], [9.736, 9.307, 18.743], [1.042, 8.03, 17.566], [0.897, 9.161, 22.796], [4.93, 4.035, 20.914], [0.895, 5.664, 22.802], [3.02, 7.518, 17.78], [5.236, 2.343, 16.186], [2.37, 2.164, 24.181], [3.715, 2.107, 20.352], [8.911, 3.912, 24.557], [8.872, 2.168, 22.593], [10.271, 2.593, 18.641], [10.112, 5.536, 18.602], [3.625, 2.17, 22.597], [2.453, 8.691, 19.816], [10.282, 3.913, 23.086], [1.197, 4.158, 18.534], [2.174, 6.01, 19.002], [6.613, 1.86, 17.727], [9.161, 2.302, 20.376], [6.147, 9.162, 22.793], [4.758, 0.42, 20.982], [10.345, 3.975, 20.948], [3.623, 9.161, 22.6], [3.661, 3.912, 24.555], [8.869, 5.662, 22.6], [2.369, 5.662, 24.185], [4.25, 9.052, 20.431], [2.426, 3.738, 20.16], [1.247, 9.85, 18.572], [2.368, 9.161, 24.184], [10.037, 1.932, 16.591], [8.911, 0.416, 24.547], [8.91, 7.413, 24.559], [7.618, 9.161, 24.181], [9.781, 7.517, 20.925], [10.286, 0.413, 23.08], [6.47, 3.912, 24.606], [3.62, 5.662, 22.599], [7.62, 2.164, 24.177], [3.66, 7.412, 24.554], [5.035, 0.414, 23.082], [6.472, 0.415, 24.606], [1.22, 3.911, 24.612], [3.509, 5.499, 20.438], [7.618, 5.662, 24.184], [2.817, 1.221, 14.67], [6.397, 4.768, 19.455], [1.222, 0.414, 24.607], [1.22, 7.415, 24.616], [6.47, 7.413, 24.609], [9.897, 0.408, 20.924], [9.956, 1.314, 14.585], [7.382, 8.432, 17.23], [5.032, 3.912, 23.081], [8.872, 9.159, 22.598], [7.742, 1.473, 19.327], [0.512, 6.415, 15.484], [0.898, 2.165, 22.793], [5.032, 7.411, 23.083], [4.876, 2.312, 18.804], [8.774, 9.254, 20.466], [7.6, 6.332, 19.435], [4.703, 7.218, 21.015], [3.13, 0.365, 12.234], [5.269, 0.744, 10.921], [9.483, 8.73, 15.235], [4.5, 7.346, 14.005], [8.333, 10.414, 14.428], [7.004, 4.019, 14.386], [0.915, 0.673, 17.044], [8.814, 5.36, 15.743], [4.692, 4.573, 16.442], [9.417, 7.399, 17.234], [5.688, 2.418, 12.922], [2.364, 7.07, 12.52], [0.109, 4.418, 13.76], [1.211, 2.376, 13.015], [2.48, 0.944, 19.302], [8.451, 9.303, 10.57], [6.889, 9.233, 19.753], [0.541, 7.86, 13.67], [3.441, 1.175, 16.877], [3.534, 6.579, 16.172], [2.701, 3.508, 17.309], [8.071, 6.303, 13.436]]}, "structure_after_r2SCAN": {"cell_angstrom": [10.5, 10.5, 30.0], "elements": "Si Si O O Si O O Si O Si Si Si O O O O Si Si O O O O Si O O O O O Si O Si O O O O O Si O Si O Si O O O O O O O O O Si O Si Si Si Si O Si O O O O O Si Si O O O O O O Si O Hf O Hf O O O O O O O O O Hf O Hf Hf O O O O O O Hf Hf O Hf Hf O O O O O O Hf Hf O Hf Hf Hf O O Hf O Hf O O Hf O Hf O O Hf Hf O Hf O O O O O O Hf O O O O Hf O Hf O O O O O Sr Th O O O Th Th O O O Sr O Th O Th Th O O O", "tags": "0110000100011010001011010101101001010110101110000001011100011110110101012221211111212112122112121111211222211121222122222222121122211122112211111111111111111111111111", "positions_angstrom": [[4.136, 7.156, 6.583], [6.556, 1.602, 11.755], [4.546, 4.51, 14.095], [8.192, 3.64, 8.901], [0.783, 10.255, 6.235], [3.46, 0.611, 9.267], [5.888, 6.121, 8.802], [2.784, 6.622, 11.02], [10.328, 5.417, 8.18], [1.398, 2.364, 6.728], [1.23, 7.497, 6.154], [3.077, 10.435, 13.59], [7.424, 0.355, 12.352], [1.045, 3.868, 6.304], [3.78, 2.7, 10.945], [9.166, 0.664, 9.1], [3.33, 0.616, 7.66], [4.938, 7.411, 9.198], [3.332, 5.116, 11.014], [4.761, 0.127, 7.12], [1.795, 9.432, 13.626], [0.603, 3.814, 15.758], [5.347, 4.935, 7.779], [4.293, 9.82, 14.48], [4.253, 4.158, 8.689], [7.233, 3.99, 17.415], [7.31, 9.97, 7.336], [1.376, 6.681, 10.184], [7.442, 6.094, 11.789], [4.71, 5.647, 6.464], [8.627, 3.652, 10.417], [0.608, 2.029, 8.109], [0.932, 1.259, 5.6], [1.486, 1.431, 10.761], [3.703, 7.352, 8.142], [1.845, 3.701, 9.447], [5.804, 9.42, 7.404], [3.302, 9.612, 17.211], [5.822, 4.023, 13.262], [8.168, 1.87, 6.954], [0.85, 2.412, 9.692], [9.794, 10.191, 6.831], [7.635, 2.66, 11.198], [6.104, 5.182, 12.102], [5.258, 8.373, 18.333], [0.265, 6.257, 5.711], [1.03, 7.616, 7.783], [5.348, 8.243, 6.336], [2.071, 10.156, 7.253], [5.714, 8.797, 8.908], [7.937, 3.423, 7.328], [10.133, 3.125, 10.556], [8.584, 0.428, 7.578], [3.855, 1.076, 10.745], [3.334, 3.902, 9.971], [10.626, 5.121, 14.964], [6.418, 3.913, 7.151], [10.377, 4.962, 6.618], [2.784, 7.264, 5.726], [4.126, 7.485, 10.592], [9.512, 9.19, 12.353], [8.505, 5.163, 10.998], [6.459, 6.274, 15.365], [0.256, 6.779, 8.948], [6.676, 9.138, 17.979], [7.122, 7.519, 11.129], [2.973, 2.084, 7.03], [9.569, 7.691, 9.56], [0.846, 8.879, 5.384], [8.599, 1.285, 16.278], [8.918, 4.305, 6.373], [7.691, 5.598, 14.632], [4.189, 0.536, 24.319], [10.809, 7.533, 22.855], [6.675, 2.284, 22.555], [9.655, 5.721, 20.178], [6.673, 5.783, 22.562], [5.162, 5.62, 18.543], [6.126, 0.07, 17.388], [8.376, 4.039, 20.324], [10.093, 9.482, 18.514], [1.406, 8.131, 17.51], [1.424, 9.282, 22.563], [5.485, 4.152, 20.725], [1.422, 5.784, 22.568], [3.345, 7.603, 17.673], [5.577, 2.35, 15.97], [2.896, 2.284, 23.947], [4.216, 2.193, 20.102], [9.438, 4.032, 24.324], [9.398, 2.289, 22.359], [10.68, 2.709, 18.362], [10.6, 5.594, 18.384], [4.151, 2.291, 22.363], [2.878, 8.817, 19.672], [10.809, 4.034, 22.852], [1.651, 4.213, 18.555], [2.639, 6.09, 18.929], [7.024, 1.909, 17.471], [9.609, 2.39, 20.107], [6.674, 9.283, 22.56], [5.27, 0.534, 20.753], [10.874, 4.08, 20.652], [4.15, 9.282, 22.366], [4.187, 4.033, 24.321], [9.396, 5.783, 22.367], [2.895, 5.782, 23.952], [4.694, 9.18, 20.21], [2.967, 3.838, 20.079], [1.65, 10.002, 18.44], [2.895, 9.282, 23.95], [10.477, 2.014, 16.332], [9.438, 0.536, 24.314], [9.436, 7.534, 24.325], [8.144, 9.282, 23.948], [10.192, 7.648, 20.65], [10.812, 0.534, 22.846], [6.996, 4.032, 24.373], [4.146, 5.783, 22.365], [8.146, 2.284, 23.944], [4.186, 7.533, 24.32], [5.562, 0.534, 22.849], [6.999, 0.536, 24.373], [1.746, 4.032, 24.379], [4.068, 5.599, 20.26], [8.144, 5.782, 23.95], [2.756, 1.368, 14.314], [6.898, 4.752, 19.177], [1.749, 0.535, 24.373], [1.746, 7.536, 24.383], [6.996, 7.534, 24.376], [10.414, 0.52, 20.676], [10.279, 1.458, 14.328], [7.732, 8.496, 16.974], [5.558, 4.033, 22.848], [9.398, 9.28, 22.365], [8.158, 1.555, 19.127], [0.798, 6.532, 15.424], [1.424, 2.285, 22.56], [5.559, 7.531, 22.849], [5.404, 2.545, 18.615], [9.193, 9.399, 20.237], [8.085, 6.353, 19.113], [5.196, 7.357, 20.794], [3.494, 0.179, 12.023], [5.559, 0.948, 10.659], [9.772, 8.708, 15.048], [4.601, 7.39, 13.965], [8.747, 10.467, 14.258], [7.213, 4.102, 14.168], [1.341, 0.737, 16.831], [9.059, 5.472, 15.51], [4.938, 4.588, 16.378], [9.804, 7.499, 17.091], [5.72, 2.461, 12.847], [2.541, 7.039, 12.544], [0.26, 5.097, 13.36], [1.325, 2.8, 12.847], [2.943, 1.046, 19.12], [8.388, 9.334, 10.465], [7.303, 9.289, 19.51], [0.517, 7.68, 13.342], [3.808, 1.055, 16.379], [3.792, 6.586, 16.098], [2.992, 3.547, 17.192], [8.107, 6.444, 13.272]]}, "run_times": ["melt and quench of 2 cells with the learned potential PET-MAD, 64 runs (166 atoms): 2,112 to 5,669 s each on 4 vCPUs (AMD EPYC, Intel Xeon).", "r²SCAN relaxation, 128 runs (166 atoms): 172 to 1,540 s each on 16 vCPUs (AMD EPYC, Intel Xeon).", "HSE06 single point, 4 runs (166 atoms): 456 to 964 s each on 16 vCPUs (AMD EPYC, Intel Xeon)."]}